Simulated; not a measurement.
{"formula": "C2H8Cl5Hg2N", "space_group": "P2_1/c", "property": "Bader charges", "method": {"name": "r²SCAN+rVV10, with Bader's analysis of the density", "program": "our DFT code", "known_error": "In our tests on over 100 crystals, our DFT code's and VASP's mean charges of an element differed by 0.01 e in the median, and by about 0.3 e at most, in perchlorates, where our DFT code's match a calculation with all the electrons."}, "notes": ["Sites are numbered by element in the order of the structure's list, and are given only where an element's atoms differ by 0.05 e or more.", "A Bader charge is not an oxidation state: in a salt it's usually smaller, and in an alloy it also counts how the atoms share the space.", "Our own script averages the atoms' charges, and gives any maximum of the density on a bond between two like atoms of a non-metal or metalloid to those atoms.", "The values leave out spin–orbit coupling.", "The remaining notes are on the crystal's structure and ground state.", "The gap in r²SCAN+rVV10 is typically 20 to 30% too narrow, by our tests."], "values": {"mean_charges_e": {"N": -1.11, "H": 0.18, "Hg": 0.92, "C": 0.25, "Cl": -0.53}, "charges_of_unlike_sites_e": {"H1": 0.09, "H2": 0.06, "H3": 0.08, "H4": 0.47, "H5": 0.07, "H6": 0.08, "H7": 0.1, "H8": 0.48, "Cl1": -0.53, "Cl2": -0.52, "Cl3": -0.51, "Cl4": -0.6, "Cl5": -0.5}, "mean_basin_volumes_Å3": {"N": 10.4, "H": 5.5, "Hg": 21.3, "C": 9.9, "Cl": 30.9}}, "structure": {"cell": {"a": 10.381, "b": 6.867, "c": 16.427, "beta": 112.01}, "sites": [["N", "4e", 0.0984, 0.1863, 0.1535], ["H", "4e", -0.0074, 0.5508, 0.6803], ["H", "4e", 0.0377, 0.1819, 0.5293], ["H", "4e", 0.0795, 0.6007, 0.6073], ["H", "4e", 0.0438, 0.2144, 0.6747], ["H", "4e", 0.079, 0.537, 0.4295], ["H", "4e", 0.1925, 0.1746, 0.0606], ["H", "4e", 0.1964, 0.0921, 0.6091], ["H", "4e", 0.1898, 0.1556, 0.2055], ["Hg", "4e", 0.3347, 0.6158, 0.9068], ["Hg", "4e", 0.496, 0.1026, 0.8545], ["C", "4e", 0.0166, 0.0041, 0.1257], ["C", "4e", 0.1339, 0.2213, 0.5828], ["Cl", "4e", 0.1115, 0.4641, 0.8551], ["Cl", "4e", 0.2782, 0.7261, 0.5571], ["Cl", "4e", 0.2686, 0.5414, 0.2966], ["Cl", "4e", 0.4049, 0.0478, 0.269], ["Cl", "4e", 0.4351, 0.2452, 0.5199]], "relaxed_in": "r²SCAN+rVV10", "starting_structure": "a calculated one from the Materials Project"}, "ground_state": {"method": "r²SCAN+rVV10", "program": "our DFT code", "energy_above_hull_meV_per_atom": 42, "magnetic_order": "none"}, "run_times": {"this_property": ["Our DFT code, r²SCAN+rVV10 single point with Bader charges (72 atoms, 36 k-points): 57 s on 16 vCPUs (AMD EPYC)."]}}